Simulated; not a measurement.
{"formula": "CaEuH2Br2", "space_group": "P4mm", "property": "magnetic ordering temperature, exchange couplings and magnons", "method": {"name": "r²SCAN+U (U = 5.4 eV on Eu) linear response, with a classical Monte Carlo", "program": "The DFT code and UppASD 6.0.2", "known_error": "It gave 0.5 to 2.9 times the measured one, and came within a quarter for none."}, "notes": ["These values belong to the calculated collinear order, which may well not be the real one, and another order would have others.", "The spins are turned slightly, with all the electrons free to relax, and the energy is mapped on E = −Σ J e·e over pairs of unit vectors, so a positive J favours parallel spins.", "The model leaves out anisotropy, which can hold a collinear order against a small gain.", "The Curie–Weiss temperature is much rougher than an ordering temperature, and can have the wrong sign where couplings compete.", "A coupling's neighbours are the number of such pairs that an atom of its first site has, on average.", "With the same couplings, quantum spins S would have mean-field and Curie–Weiss temperatures (S + 1)/S times as large as these classical ones.", "The model leaves out the spins' dipolar energy, which matters where they order at a few kelvin.", "With a U the couplings and magnons may still be too strong. Classical spins order too low, which can hide that in the temperature.", "The remaining notes are on the crystal's structure and ground state.", "r²SCAN can make the volume of a compound of divalent Eu 5% too small.", "r²SCAN puts europium's filled 4f states too high, so the real gap may be much wider than r²SCAN's.", "r²SCAN can choose the wrong magnetic order, or give one to a crystal that really has none."], "caution": "Some of these results are doubtful; see the notes after them.", "structure": {"cell": {"a": 3.98, "c": 7.706}, "sites": [["Ca", "1a", 0, 0, 0], ["Eu", "1b", 0.5, 0.5, 0.3433], ["H", "2c", 0.5, 0, 0.1653], ["Br", "1a", 0, 0, 0.5108], ["Br", "1b", 0.5, 0.5, 0.8386]], "relaxed_in": "r²SCAN", "starting_structure": "a calculated one from the Open Quantum Materials Database"}, "values": {"curie_temperature_K": null, "mean_field_temperature_K": null, "curie_weiss_temperature_K": -0.012, "model_keeps_the_order": false, "magnon_bandwidth_meV": null, "mean_spins_with_what_they_induce_μB": {"Eu": 7.0}, "chief_couplings": [{"pair": "Eu–Eu", "distance_Å": 3.98, "neighbours": 4, "J_meV": -0.01}, {"pair": "Eu–Eu", "distance_Å": 7.71, "neighbours": 2, "J_meV": 0.04}]}, "ground_state": {"method": "r²SCAN", "program": "dft", "energy_above_hull_meV_per_atom": 11, "magnetic_order": "ferromagnetic", "kind_of_order_is_decided_in_this_method": false}, "notes_on_the_results": {"notes": ["Europium's couplings are weak, so they can be sensitive to the PAW data, to the U, and to the orbitals on which that acts, which here are orthogonalised pseudo-atomic ones.", "In this calculation it is an insulator.", "All of one atom's couplings add up to: Eu 0.00 meV. The model fades them out between 7 and 14 Å, and each sum is of the faded ones, though the chief couplings are given whole. Couplings that aren't listed change these sums markedly.", "Cooled in UppASD, the model ends in another collinear order, 0.07 meV per spin below this order. In that state the Eu–Eu pairs at 3.98 Å that are parallel in this order have a mean cosine of −1.00, and the Eu–Eu pairs at 8.90 Å that are parallel in this order have a mean cosine of −1.00.", "In a classical Monte Carlo (UppASD) the cooled state orders at 0.32 K, against 0.49 K in mean field. Since that state isn't the collinear order that was calculated, neither of its temperatures is given as a value. Couplings from small turns may not hold so far from the calculated order, so they suggest only that turning some spins would lower it. The order's stiffness depends on distant couplings, which fade out of the model between 7 and 14 Å, so the Monte Carlo's figure is rough.", "The response is on a k-mesh of 144 points, with a smearing of 0.05 eV.", "The remaining notes are on the crystal's structure and ground state.", "The magnetic order is undecided, since the lowest states are too close to rank with confidence."]}, "run_times": {"this_property": ["r²SCAN+U single point (6 atoms, 128 k-points, spin-polarised, light settings): 6 s on 4 vCPUs (AMD EPYC).", "r²SCAN+U single point with exchange couplings (6 atoms, 144 k-points, spin-polarised): 3.5 min on 4 vCPUs (Intel Xeon).", "UppASD, classical Heisenberg Monte Carlo temperature scan with the model's ground state (1 spin and 43 couplings per cell, supercells of some thousands of spins): 1.9 min on 2 vCPUs (AMD EPYC).", "Together these used 18 vCPU-minutes."]}}